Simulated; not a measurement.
{"formula": "KGa3Cl8", "space_group": "C2/m", "property": "Bader charges", "method": {"name": "r²SCAN+rVV10, with Bader's analysis of the density", "program": "our DFT code", "known_error": "In our tests on over 100 crystals, our DFT code's and VASP's mean charges of an element differed by 0.01 e in the median, and by about 0.3 e at most, in perchlorates, where our DFT code's match a calculation with all the electrons."}, "notes": ["Sites are numbered by element in the order of the structure's list, and are given only where an element's atoms differ by 0.05 e or more.", "A Bader charge is not an oxidation state: in a salt it's usually smaller, and in an alloy it also counts how the atoms share the space.", "Our own script averages the atoms' charges, and gives any maximum of the density on a bond between two like atoms of a non-metal or metalloid to those atoms.", "The remaining notes are on the crystal's structure and ground state.", "The gap of a halide in r²SCAN+rVV10 is typically 25 to 35% too narrow, by our tests."], "caution": "The crystal's structure or ground state is in some doubt; see the notes after the results.", "structure": {"cell": {"a": 9.857, "b": 7.133, "c": 9.919, "beta": 91.59}, "sites": [["K", "2a", 0, 0, 0], ["Ga", "2c", 0, 0, 0.5], ["Ga", "4i", 0.4263, 0, 0.7437], ["Cl", "4i", 0.3078, 0, 0.5556], ["Cl", "4i", 0.3187, 0, 0.9328], ["Cl", "8j", 0.0556, 0.2497, 0.7448]], "relaxed_in": "r²SCAN+rVV10", "starting_structure": "a calculated one from the Alexandria database"}, "values": {"mean_charges_e": {"K": 0.89, "Ga": 1.37, "Cl": -0.63}, "charges_of_unlike_sites_e": {"Ga1": 0.8, "Ga2": 1.66}, "mean_basin_volumes_Å3": {"K": 22.3, "Ga": 15.7, "Cl": 32.6}}, "ground_state": {"method": "r²SCAN+rVV10", "program": "our DFT code", "energy_above_hull_meV_per_atom": 45, "magnetic_order": "none"}, "notes_on_the_results": {"notes": ["The basins leave out 5% of the cell, where the density is under 0.001 electrons per bohr³.", "The remaining notes are on the crystal's structure and ground state.", "The crystal's relaxation moved far from the starting structure."]}, "run_times": {"this_property": ["Our DFT code, r²SCAN+rVV10 single point with Bader charges (12 atoms, 108 k-points): 10 s on 16 vCPUs (Intel Xeon)."]}}